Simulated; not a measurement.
{"formula": "VS2", "space_group": "P-3m1", "property": "a calculation that gave no result", "of": {"calculation": "a core-hole calculation", "settings": {"element": "S", "functional": "hse06"}}, "method": {"name": "a core-hole calculation in HSE06, for the crystal as relaxed in r²SCAN+rVV10", "program": "dft"}, "notes": ["The remaining notes are on the crystal's structure and ground state.", "A real form can lie above another if it is made at high pressure or temperature. DFT can also misrank two forms, as r²SCAN puts rutile above anatase, and hcp Co above bcc.", "r²SCAN+rVV10 can give a metal moments that are too large, or that the real one lacks, and can choose the wrong order."], "caution": "The crystal's structure or ground state is in some doubt; see the notes after the results.", "structure": {"cell": {"a": 3.257, "c": 5.747}, "sites": [["V", "1a", 0, 0, 0], ["S", "2d", "1/3", "2/3", 0.2472]], "relaxed_in": "r²SCAN+rVV10", "starting_structure": "a calculated one from the Materials Project"}, "ground_state": {"method": "r²SCAN+rVV10", "program": "dft", "energy_above_hull_meV_per_atom": 27, "magnetic_order": "ferromagnetic", "kind_of_order_is_decided_in_this_method": false}, "notes_on_the_results": {"notes": ["The DFT code gave no binding energy for this hole.", "The remaining notes are on the crystal's structure and ground state.", "Another structure of this formula, one from the Materials Project in space group P6_3/mmc, lies 13 meV per atom below the crystal.", "The magnetic order is undecided, since the lowest states are too close to rank with confidence.", "The V ions lie on a symmetry axis and, by a rough count from the net moment, may have their d level partly filled, and no run started from a Jahn–Teller distortion that alternates from ion to ion. So r²SCAN+rVV10 could have missed a gap that needs such a distortion, or an order of the orbitals or charges.", "The ground state's bands, in r²SCAN+rVV10, touch or overlap only slightly, and that functional can close a real gap."]}, "run_times": {"this_calculation": ["HSE06 single point (3 atoms, 726 k-points, spin-polarised): 31 s on 16 vCPUs (AMD EPYC).", "HSE06 ΔSCF core-level binding energy from a ground state and a core-hole run (54 atoms, 36 k-points, spin-polarised): 2.9 h on 32 vCPUs (AMD EPYC).", "Together these used 94 vCPU-hours."]}}